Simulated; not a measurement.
{"step": "H2* → 2 H*", "covered_by": "C*, 8 in the cell, or 7.2 a nm²", "face": "Mo(321)", "about": "Part of a network of reactions for the thermal atomic layer deposition of Mo on itself. The slab was cut from the crystal at rev-vdW-DF2's lattice (a = 3.149 Å), and is 8.2 Å thick, with its lowest 45% of atoms held. It has narrow (110) terraces, between close-packed steps. In rev-vdW-DF2's tests of this slab with Cl, CO and an adatom, a finer k-mesh than the energies' moved an energy of adsorption by up to 0.02 eV (0.9%), a wider cell (where the site was the same) by 0.010 eV (0.5%), and more held layers by 0.007 eV (0.4%), where the percentages are of those energies' mean size.", "method": "Plane-wave PAW DFT in our DFT code. rev-vdW-DF2 made the structures and vibrations, from starts that learned potentials proposed, and r²SCAN+rVV10, optB88-vdW and RPBE are single points on those structures. optB88-vdW is close kin to rev-vdW-DF2, so their agreement shows little. RPBE has no dispersion, so it binds large fragments too weakly, to the slab and to each other. A star marks what is adsorbed. Energies are electronic, with no zero-point energy unless they say so. PET-MAD ran with D3 dispersion. The slab is Mo66, with its lowest 30 atoms held, in a cell of 1.11 nm² by 22.5 Å, with a dipole correction. Its k-mesh is 2×2 shifted for structures and 3×3 for energies, which are extrapolated from a Gaussian smearing of 0.2 eV. Each energy had a search for lower electronic states. rev-vdW-DF2's also tested for a magnet, and the other methods have spin only where it found one. In a bond or a structure the slab's atoms are marked (s) and the layer's (l), and z is from the slab's highest atom under the layer alone. Atoms count as bonded within 1.22 times the sum of their covalent radii plus 0.1 Å, and hollows of different stacking aren't told apart. Wavenumbers are with the slab held still, so by the reduced mass the stretch of a bond to one of its atoms is too low, by up to about half where that atom is much the lighter. The layer is held still too, so the stretch of a heavy atom's bond to one of its light atoms can be several times too low. The layer's copies are spectators, and whatever the equation names is added to them. Every structure has that same count, which stay whole on the slab but are arranged anew, and its energy is taken against the layer alone, as its own search arranged it, which needn't be the lowest way. What is added can squeeze the spectators into the rest of a small cell, which can cost more than on a wide face at this coverage. Only a metal atom that is added, bare or in a complex, may bond to spectators, and not if one of its ligands is their like. Any other bond to one counts as another species, and so as another step. Whether such a layer would form, or last at a process's temperature, isn't tested here. Each reactant and product is at its lowest found, in a cell of its own with the whole layer. But H2* was sought by landing the free molecule, so a lower form may lie behind a barrier. A path may pass through such a form, and the values still count from the given one.", "the_layer_alone_in_rev-vdW-DF2": {"copies_by_their_bonds": {"C to 5 Mo": 6, "C to 4 Mo": 2}, "it_rebuilds_the_face": "It moves atoms of the slab by up to about 0.9 Å."}, "search": "The learned potential PET-MAD began 18 scans and 40 guesses with the bonds half made, tried tops in 64 further arrangements of the spectators, and refined the lowest. DFT tried 3 of its lowest paths, and a lower one may exist. Moves between sites, of the spectators too, are taken to be faster than the step.", "known_errors": ["Against 15 barriers of small molecules on Ru, Rh, Ir and NiAl, derived from measurements (three are those of functionals that match molecular beams, one of them RPBE), the mean absolute error was 0.41 eV (46% of the mean size) in rev-vdW-DF2, 0.50 (55%) in r²SCAN+rVV10, 0.35 (39%) in optB88-vdW and 0.16 (18%) in RPBE. On average rev-vdW-DF2 put the 7 from the gas 0.56 eV (77%) too low, the 5 splittings on the surface 0.29 eV (31%) too low and the 3 recombinations 0.28 eV (22%) too high. In rev-vdW-DF2, 29 differences between them of over 0.2 eV (0.87 on average) were 58% off, and 86% had the right sign. So rev-vdW-DF2 missed our pass mark (0.2 eV and 25%, with differences under 50% off and 85% right in sign). RPBE met it. Trends between faces are barely tested. No measured case had a halogen, a precursor or a large ligand, or was on Mo or a silicide.", "That check is of clean faces. Among spectators only two values were checked, water's binding among O on Ru and CO's barrier to burning among O on Rh (with 0.44 of a layer, against the measured 0.5), and the mean absolute error was 0.18 eV (20% of the mean size) in rev-vdW-DF2, 0.33 (37%) in r²SCAN+rVV10, 0.18 (21%) in optB88-vdW and 0.27 (30%) in RPBE. These are too few for a pass.", "A lower arrangement may exist. A fragment that is no step's reactant has seldom had such a start.", "Of 161 random states and tops on covered faces, a search twice as long from another seed found one lower by over 0.1 eV for 29 (18%), by 1.12 eV at most, and only a higher one for 25. It found one for 1 of the 2 that had none.", "In 14 random cases with no spin in the narrower cells, VASP's r²SCAN+rVV10 gave the saddles' heights over their two ends within 0.008 eV of this program's on average (1.0% of their mean size), and 0.04 eV at worst."], "outcome": "The top is a saddle that was converged on DFT's forces, with a negative curvature along its mode. DFT relaxations from its two sides gave the structures before and after it. Those could stop at 0.05 eV/Å, so either may be a shelf and no true minimum.", "top_above_the_reactants_eV": {"covered": {"rev-vdW-DF2": 0.08, "r²SCAN+rVV10": 0.05, "optB88-vdW": 0.1, "RPBE": 0.07, "range": "0.05 eV, of values near zero (0.05 eV without RPBE)"}}, "top_above_the_free_molecule_eV": {"covered": {"rev-vdW-DF2": -0.42, "r²SCAN+rVV10": -0.55, "optB88-vdW": -0.36, "RPBE": -0.18, "range": "0.37 eV, 98% of their mean size (0.19 eV without RPBE)", "signs": "agree"}, "clean": {"rev-vdW-DF2": -0.4, "r²SCAN+rVV10": -0.56, "optB88-vdW": -0.35, "RPBE": -0.24}}, "top_above_the_products_eV": {"covered": {"rev-vdW-DF2": 0.81, "r²SCAN+rVV10": 0.96, "optB88-vdW": 0.8, "RPBE": 0.82, "range": "0.16 eV, 19% of their mean size (0.16 eV without RPBE)"}, "clean": {"rev-vdW-DF2": 1.13, "r²SCAN+rVV10": 1.23, "optB88-vdW": 1.15, "RPBE": 1.13}}, "reaction_energy_eV": {"covered": {"rev-vdW-DF2": -0.74, "r²SCAN+rVV10": -0.92, "optB88-vdW": -0.71, "RPBE": -0.75, "range": "0.21 eV, 27% of their mean size (0.21 eV without RPBE)", "signs": "agree"}}, "rise_of_the_top_from_the_clean_face_eV": {"rev-vdW-DF2": -0.02, "r²SCAN+rVV10": 0.01, "optB88-vdW": 0.0, "RPBE": 0.06, "range": "0.08 eV, of values near zero (0.03 eV without RPBE)", "signs": "too near zero to tell"}, "entrance": "PET-MAD pressed the molecule through the layer onto the slab and lifted it off in several ways, and DFT relaxed only the highest point of the lowest one or two, with the height of its centre held and springs that keep its bonds from stretching far, which can raise it. A point whose layer then moved by over 0.8 Å is passed over, so the easiest way in may be lower. It lay 2.3 Å from the slab, and at -0.30 eV against the free molecule in rev-vdW-DF2. So no clear barrier over the gas was seen, but the potential may hide one further in.", "rates": {"about": "By transition-state theory, at kT/h over the highest in free energy of the top and the two sides, with no tunnelling, diffusion or count of equivalent paths. Where two fragments meet, a constant is per site, and is to be multiplied by both coverages. The adsorbate's atoms vibrate harmonically on a rigid slab, with imaginary modes and those under 50 cm⁻¹ raised to that, which understates the entropy of what is loosely bound. They leave out the layer's own vibrations and the entropy of its arrangements.", "°C": [200, 300, 400], "forward": {"rev-vdW-DF2_zero_point_change_to_the_top_eV": -0.09, "rev-vdW-DF2_prefactor_over_the_top_at_300_°C_per_s": "4.7e+12", "log10_rate_constant_per_s": {"rev-vdW-DF2": [12.8, 12.8, 12.8], "r²SCAN+rVV10": [13.0, 13.0, 13.0], "optB88-vdW": [12.6, 12.6, 12.6], "RPBE": [12.8, 12.8, 12.8], "range": [0.4, 0.4, 0.4], "range_without_RPBE": [0.4, 0.4, 0.4]}}, "backward": {"rev-vdW-DF2_zero_point_change_to_the_top_eV": -0.08, "rev-vdW-DF2_prefactor_over_the_top_at_300_°C_per_s": "1.4e+13", "log10_rate_constant_per_s": {"rev-vdW-DF2": [5.2, 6.7, 7.7], "r²SCAN+rVV10": [3.5, 5.3, 6.6], "optB88-vdW": [5.3, 6.8, 7.8], "RPBE": [5.1, 6.6, 7.6], "range": [1.8, 1.5, 1.2], "range_without_RPBE": [1.8, 1.5, 1.2]}}, "from_the_gas": {"about": "Of an ideal gas that is trapped at every collision, and then either leaves or takes this step, on 15 sites a nm². It assumes a free way to where the path begins, which may be a ready hole in the layer, so the real chance may be orders of magnitude lower.", "collisions_per_site_and_s_at_10_Pa": [57000.0, 52000.0, 48000.0], "log10_chance_per_collision_if_the_way_in_is_free": {"rev-vdW-DF2": [0.0, 0.0, 0.0], "r²SCAN+rVV10": [0.0, 0.0, 0.0], "optB88-vdW": [0.0, 0.0, 0.0], "RPBE": [-0.2, -0.4, -0.5], "range": [0.2, 0.4, 0.5], "range_without_RPBE": [0.0, 0.0, 0.0]}}}, "in_rev-vdW-DF2": {"apart": {"H2*": "H to 1 Mo (×2)", "H*": "H to 2 Mo"}, "along_the_path": {"before": {"eV_against_the_top_on_the_structures_mesh": -0.07, "parting_H1–H2_Å": 0.84, "bonded": "H to 1 Mo (×2)"}, "top": {"eV_against_the_top_on_the_structures_mesh": 0.0, "parting_H1–H2_Å": 1.14, "bonded": "H to 1 Mo; H to 2 Mo"}, "after": {"eV_against_the_top_on_the_structures_mesh": -0.8, "parting_H1–H2_Å": 2.93, "bonded": "H to 2 Mo (×2)"}}, "at_the_top": {"bonds_to_the_slab_Å": {"H1–Mo(s)": [1.79], "H2–Mo(s)": [1.86, 2.06]}, "bader_charge_e": -0.36, "bader_charges_e": {"H1": -0.21, "H2": -0.15}, "work_function_eV": {"the_layer_alone": 4.57, "with_it": 4.69}, "wavenumbers_cm-1": "675i 335 645 665 1409 1664", "to_the_nearest_spectators_Å": ["H2–C(l) 2.48", "H2–C(l) 2.73", "H1–C(l) 2.87"], "structure_Å": "H1 0.00 0.00 1.44; H2 -1.04 0.33 1.11; Mo(s) -0.39 -1.06 0.05; Mo(s) -2.64 0.56 -0.17; C(l) -1.58 2.34 -0.24; C(l) -2.33 -1.55 -0.39; C(l) 1.88 -1.37 -0.23"}}, "notes_on_the_results": {"doubts": ["H2*, with the layer, moves an atom of the slab by about 0.88 Å, so it doesn't simply lie on the face as that was cut.", "H*, with the layer, moves an atom of the slab by about 0.88 Å, so it doesn't simply lie on the face as that was cut.", "The top, with the layer, moves an atom of the slab by about 0.94 Å, so it doesn't simply lie on the face as that was cut."]}, "run_times": ["a search for a fragment's layers with the learned potential PET-MAD (84 atoms): 1,923 s on 16 vCPUs (AMD EPYC).", "anneals by molecular dynamics, and relaxations with a learned potential, and not DFT (74 atoms): 122 s on one shared H100.", "relaxations with a learned potential, and not DFT (74 atoms): 1 s on one shared H100.", "rev-vdW-DF2 relaxation of a slab in our DFT code, 4 runs (74 atoms): 78 to 173 s each on 16 vCPUs (AMD EPYC).", "rev-vdW-DF2 single point on a slab in our DFT code, with a search for lower electronic states, 3 runs (74 to 76 atoms): 27 to 463 s each on 16 vCPUs (AMD EPYC).", "a search for a fragment's poses with the learned potential PET-MAD (68 atoms): 191 s on 16 vCPUs (AMD EPYC).", "a search for a step's saddles with the learned potential PET-MAD, 2 runs (68 to 76 atoms): 224 to 806 s each on 16 vCPUs (AMD EPYC).", "a search for a fragment's poses among spectators with the learned potential PET-MAD (76 atoms): 473 s on 16 vCPUs (Intel Xeon).", "rev-vdW-DF2 search for a saddle and its ends in our DFT code, with the learned potential PET-MAD choosing the steps (76 atoms): 1,423 s on 16 vCPUs (Intel Xeon).", "r²SCAN+rVV10 single point on a slab in our DFT code, with a search for lower electronic states, 2 runs (74 to 76 atoms): 172 to 486 s each on 16 vCPUs (AMD EPYC, Intel Xeon).", "optB88-vdW single point on a slab in our DFT code, with a search for lower electronic states, 2 runs (74 to 76 atoms): 64 to 76 s each on 16 vCPUs (AMD EPYC, Intel Xeon).", "RPBE single point on a slab in our DFT code, with a search for lower electronic states, 2 runs (74 to 76 atoms): 40 to 45 s each on 16 vCPUs (AMD EPYC).", "rev-vdW-DF2 force constants of an adsorbate by finite differences in our DFT code (76 atoms): 702 s on 16 vCPUs (Intel Xeon)."]}